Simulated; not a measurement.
{"formula": "WSeS", "space_group": "P-6m2", "property": "point defect", "of": {"defect": "F on Se's site"}, "method": {"name": "DD-RSH-CAM supercell at one k-point, with the atoms held where r²SCAN+rVV10 left them after a search in PBEsol, and corrected for its size", "program": "VASP 6.6.1, with our DFT code for the band gap and the permittivities, and pydefect 0.10.1 for the correction", "known_error": "Seventeen donors' levels were 0.19 eV from measured ones on average, but the six deeper than 0.1 eV were 0.4 off and the worst 1.7."}, "notes": ["Charges from +1 to −1 were calculated, in a supercell of 54 atoms whose images lie 9.7 Å apart. There, at one mean-value k-point, away from Γ, VASP relaxed eleven defect structures with PBEsol, and then, with r²SCAN+rVV10, the best at each charge that the defect held. A relaxation stops, often at its first step in the second functional, once it is predicted to gain under 4 meV more in the first or 8 meV in the second, and that gain is counted. One that runs out of steps may have up to 50 meV left. The size correction (after Kumagai and Oba) uses a static permittivity of 6.0 to 14.1 by axis.", "Only the nearest neighbours are listed, so longer bonds may be left out.", "The remaining notes are on the crystal's structure and ground state.", "With spin–orbit coupling a gap in r²SCAN+rVV10 is usually too narrow, so it needn't be nearer the real one than the gap without."], "caution": "Some of these results are doubtful; see the notes after them.", "values": {"host_band_gap_eV": 1.25, "stable_charges": [1, 0], "further_charges_may_be_stable": true, "transition_levels": [{"charges": "+1/0", "above_valence_band_eV": 1.02, "below_conduction_band_eV": 0.23}]}, "structure": {"cell": {"a": 3.232, "c": 12.826}, "sites": [["W", "1a", 0, 0, 0], ["W", "1d", "1/3", "2/3", 0.5], ["Se", "2g", 0, 0, 0.3682], ["S", "2h", "1/3", "2/3", 0.1203]], "relaxed_in": "r²SCAN+rVV10", "starting_structure": "a calculated one from the Alexandria database"}, "ground_state": {"method": "r²SCAN+rVV10", "program": "our DFT code", "energy_above_hull_meV_per_atom": 13, "magnetic_order": "none"}, "notes_on_the_results": {"notes": ["VASP then ran DD-RSH-CAM on four of the defect's structures and on the perfect cell, with the atoms held. Those are the states that were stable in r²SCAN or might become so, and the hybrid hasn't tested any other charge. The valence-band top is the perfect cell's highest level, moved by r²SCAN's step from its k-point to the true top, and the gap of 1.2 eV is DD-RSH-CAM's by our DFT code. These values leave out spin–orbit coupling, which narrows the ground state's gap by 0.11 eV. DD-RSH-CAM's share of exact exchange falls from 100% at short range to 9% at long range, which is the inverse of the crystal's electronic permittivity, and is half way between at 0.4 Å. Where a band edge is made of d levels whose shell isn't full, DD-RSH-CAM's gap can be far too wide: by 1 to 3 eV in the monoxides from MnO to NiO (Liu et al., 2020, J. Phys.: Condens. Matter 32, 015502). In our tests it is 0.7 eV too wide in TiO₂, whose shell is empty, and in LiCoO₂, whose cobalt has no moment, it is 6.5 eV where HSE06 gives 4.2.", "As the Fermi level rises through the gap, the defect's charge goes from +1 to 0. (+1/0) lies 1.02 eV above the valence-band top and 0.23 eV below the conduction-band bottom. No negative state was found to be stable in the gap (but no starting structure put a second electron into the first one's distortion).", "Counting from the valence-band top, the study from r²SCAN+rVV10's energies, in HSE06's gap of 1.2 eV, has (+1/0) at 0.95 eV. That puts (+1/0) 0.22 eV below HSE06's conduction-band bottom. That study's energy at a charge of 0 isn't plain r²SCAN's, whose self-interaction tends to spread a carrier. The trapped electron's energy is taken from its orbital, as calculated in the same structure without that carrier. Not all of that study's levels are settled.", "At a charge of +1, it has 3 W at 2.21 Å, where Se had 3 W at 2.52 Å, and lies 0.5 Å off the site. At a charge of 0, with one unpaired electron and 74% of the atoms' spin on one W, it has 3 W at 2.15 to 2.71 Å, where Se had 3 W at 2.52 Å, and lies 0.5 Å off the site.", "At a charge of −1 the extra electrons spread widely from each of the search's usual starting structures that settled in PBEsol, whose conduction band lies too low. So four distorted starting structures were relaxed again at a k-point where that band lies 0.31 eV higher. None gave a settled structure with those electrons localised in the gap. A DX centre isn't ruled out.", "The remaining notes are on the crystal's structure and ground state.", "The crystal's relaxation began in space group P3m1 with 6 atoms in the primitive cell, and ended within 0.03 Å of the higher symmetry of space group P-6m2.", "At its size, the gap in r²SCAN+rVV10 is typically 20 to 40% too narrow, by our tests, and can be under half the real one."]}, "run_times": {"this_property": ["Our DFT code, r²SCAN DFPT permittivity and Born charges with their ground state (6 atoms, 300 k-points, further k-points of its own for the field's response): 14 s on 16 vCPUs (AMD EPYC).", "Our DFT code, RPA@r²SCAN dielectric matrix at one q-point with its ground state (6 atoms, 9 k-points, 1,041 empty bands, 150 eV screening cutoff): 14 s on 16 vCPUs (AMD EPYC).", "Our DFT code, DD-RSH-CAM single point, 2 runs (6 atoms, 243 k-points): 35 to 55 s each on 16 vCPUs (AMD EPYC).", "Our DFT code, DD-RSH-CAM's screened stand-in single point with band energies (6 atoms, 243 k-points, bands at 1 k-point): 45 s on 16 vCPUs (AMD EPYC).", "Our DFT code, r²SCAN single point, 2 runs (6 atoms): 5 s (98 k-points) and 6 s (432 k-points) on 4 vCPUs (AMD EPYC).", "Our DFT code, r²SCAN single point with band energies, 3 runs (6 atoms): from 6 s (243 k-points, bands at 4 k-points) to 14 s (300 k-points, bands at 124 k-points) on 4 vCPUs (AMD EPYC), summing to 28 s.", "Our DFT code, HSE06 single point with band energies (6 atoms, 243 k-points, bands at 1 k-point): 45 s on 16 vCPUs (AMD EPYC).", "Our DFT code, HSE06 single point (6 atoms, 243 k-points): 25 s on 16 vCPUs (AMD EPYC).", "Our DFT code, r²SCAN DFPT Γ-point phonons, permittivity and Born charges with their ground state (6 atoms, 300 k-points, further k-points of its own for the field's response): 20 s on 16 vCPUs (AMD EPYC).", "pydefect, finite-size charge corrections, 15 runs: 2 to 4 s each on 4 vCPUs, summing to 37 s.", "Its runs, timed or not, include those on the perfect crystal, and the semilocal search for the defect's structures."]}}